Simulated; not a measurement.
{"material": "amorphous Hf₇₀Ga₃₀ oxide", "nominal_atomic_percent": {"Ga": 10.53, "Hf": 24.56, "O": 64.91}, "how_its_cells_were_made": "The learned potential PET-MAD-S 1.6 cooled 6 melts of about 98 atoms (starting temperature 4200 to 4400 K) at 92 to 97 K/ps, with its pressure corrected to DFT's, to 45% of their starting temperature, and then to 300 K in a few ps. VASP, in r²SCAN+rVV10 without spin, then relaxed each glass's atoms and volume at 0 K. Springs kept the hot anions from pairing. So fast a quench leaves more disorder than a real glass has, and the composition may really crystallise or unmix.", "cell": "Number 3 of 6. One cell's values scatter about the glass's.", "atoms_in_the_cell": {"Ga": 10, "Hf": 24, "O": 63}, "structure": {"method": "A learned potential's quench, last relaxed in r²SCAN+rVV10 by our DFT code.", "cubic_cell_side_angstrom": 10.517, "positions_angstrom": {"Ga": [[4.54, 6.49, 8.94], [3.62, 8.85, 1.66], [4.08, 3.3, 4.64], [4.56, 6.85, 4.11], [1.97, 5.12, 3.47], [4.11, 0.44, 4.0], [2.8, 5.59, 6.45], [8.98, 1.52, 10.43], [0.55, 9.14, 7.95], [2.04, 2.05, 2.24]], "Hf": [[5.58, 1.76, 6.82], [10.3, 9.93, 1.88], [0.14, 4.22, 0.95], [6.79, 8.54, 1.17], [1.86, 1.37, 6.66], [8.31, 6.43, 9.68], [1.46, 7.0, 0.06], [9.87, 6.83, 2.56], [7.28, 4.65, 4.66], [7.36, 0.98, 3.57], [3.17, 3.57, 9.58], [6.59, 3.8, 9.09], [6.24, 9.28, 8.27], [9.63, 9.94, 5.21], [5.16, 5.71, 1.4], [8.8, 1.58, 7.42], [1.96, 8.43, 4.67], [3.54, 10.13, 9.33], [0.17, 4.16, 8.04], [5.53, 1.16, 0.84], [7.61, 3.69, 1.63], [10.01, 2.62, 4.51], [9.92, 6.43, 5.94], [7.12, 7.91, 5.0]], "O": [[0.52, 7.79, 9.06], [6.23, 2.25, 2.36], [0.7, 0.94, 5.06], [0.11, 8.88, 3.82], [9.94, 6.29, 0.38], [6.3, 5.79, 8.84], [9.25, 4.43, 5.44], [3.55, 5.74, 10.46], [8.56, 1.34, 5.46], [0.93, 3.37, 3.16], [1.98, 2.87, 8.17], [3.62, 2.04, 6.05], [9.43, 2.61, 1.29], [8.52, 6.52, 4.29], [4.68, 0.18, 7.77], [1.03, 5.5, 6.84], [9.21, 5.67, 7.92], [2.93, 10.1, 5.07], [7.05, 10.48, 1.81], [6.14, 8.41, 6.59], [7.51, 8.32, 9.62], [0.74, 6.39, 4.25], [4.4, 8.26, 8.63], [4.89, 2.94, 8.43], [7.3, 3.01, 7.38], [1.12, 4.85, 9.68], [4.39, 10.41, 2.23], [7.16, 2.01, 10.3], [0.8, 8.29, 6.31], [9.22, 4.91, 2.29], [8.67, 8.34, 1.97], [6.5, 4.88, 2.84], [4.92, 7.69, 0.98], [3.9, 5.38, 3.04], [5.53, 9.95, 10.27], [7.15, 0.48, 7.68], [5.98, 6.11, 5.19], [8.85, 8.14, 6.19], [0.71, 8.12, 1.54], [9.91, 10.41, 7.3], [0.08, 2.65, 6.58], [5.51, 3.94, 0.41], [5.71, 0.77, 4.86], [8.23, 4.41, 10.22], [1.29, 5.66, 1.83], [3.76, 1.45, 10.29], [9.66, 10.42, 0.06], [1.98, 3.14, 0.75], [3.13, 7.92, 3.12], [5.76, 3.41, 5.32], [2.66, 4.36, 5.06], [8.14, 2.97, 3.63], [5.93, 7.91, 3.29], [7.07, 6.42, 0.87], [3.59, 5.21, 8.01], [1.51, 0.37, 2.01], [9.7, 2.52, 9.0], [1.94, 10.41, 8.08], [9.46, 0.72, 3.26], [7.82, 9.66, 4.38], [3.31, 7.07, 5.51], [3.55, 2.14, 3.31], [2.65, 8.8, 0.08]]}}, "density": {"method": "The volume that VASP's r²SCAN+rVV10 gave after the learned potential's quench.", "known_error": "It was 4% from the measured density (root mean square) in 45 oxide glasses and dense films.", "g_per_cm3": 8.55}, "thermal_conductivity": {"method": "Calculated by the harmonic theory of Allen and Feldman, in r²SCAN+rVV10 without spin, by our plane-wave PAW DFT code. That relaxed the cell's atoms again at its volume, to 0.003 eV/Å, and found its force constants by perturbation theory, at 500 eV and Γ. They were interpolated to 4×4×4 wavevectors, with the long-ranged forces of the Born charges. A mode's diffusivity sums its couplings to the others by the heat flux, and we gave that sum's delta function a Gaussian's standard deviation of 1.2 meV, which is four spacings of the lower half of the modes. The modes have Bose–Einstein statistics, and the structure is frozen at every temperature. Anharmonicity, the long free paths of sound waves, any electrons' heat and a film's interfaces are left out.", "known_error": "It usually reads low, and it failed its check on films. For about 55 bulk oxide glasses at room temperature, it gave a median 0.8 of the measured value, and 0.65 to 1.1 for eight in ten. About a quarter of those were measured as diffusivities, which we multiplied by our own heat capacities. For 19 oxide and nitride films the median was 0.8 too, but that range was 0.5 to 1.6, and it predicted the changes between one laboratory's films no better than assuming none. In–Zn and In–Ga–Zn oxides read 0.45 to 0.75, and no oxide of Hf or Zr could be checked. Other temperatures are nearly unchecked, and the cold values can be much lower still, as Si₃N₄'s was at 100 K.", "at_300_k_w_per_m_k": 0.789, "along_x_y_and_z_at_300_k_w_per_m_k": [0.782, 0.824, 0.761], "by_temperature_w_per_m_k": {"100 K": 0.389, "150 K": 0.537, "200 K": 0.649, "250 K": 0.73, "300 K": 0.789, "400 K": 0.863, "500 K": 0.904, "600 K": 0.928}}, "dielectric_response": {"method": "Perturbation theory in r²SCAN+rVV10 by our DFT code, on a shifted 2×2×2 mesh, with the ions' part from the harmonic modes at Γ. One soft mode can dominate that part in a cell.", "known_error": "These weren't themselves checked against measurements. In 356 oxide cells both constants were a median 2% above those of a method in VASP, whose static constant erred by about 25% against measured oxides. That one was 1.6 to 1.8 times too high for five of nine films with much La or Zr, and only 0.4 to 0.6 of the four highest measured constants, those of Nb₂O₅, SrTa₂O₆, LaLuO₃ and a bismuth borate.", "electronic_dielectric_constant": 4.23, "static_dielectric_constant": 19.1, "mean_born_charges_e": {"Ga": 3.08, "Hf": 4.97, "O": -2.38}}, "run_times": ["r²SCAN+rVV10 relaxation, perturbation theory with a field and Allen–Feldman sums in our DFT code (97 atoms): 641 s on 16 vCPUs (AMD EPYC)."]}